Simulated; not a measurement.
{"formula": "NpTe", "space_group": "Pm-3m", "property": "plasma frequency and Fermi velocity", "method": {"name": "r²SCAN+rVV10", "program": "The DFT code and BoltzTraP2 26.3.1", "known_error": "In our tests on 28 metals, its plasma frequencies missed the measured ones by 13% in the median and were mostly too high, most of all in the magnets Fe and FeSn, at 1.7 and 2.6 times the measured."}, "notes": ["BoltzTraP2 interpolated the bands from 978 irreducible k-points. The sums over the Fermi surface are at 300 K, without spin–orbit coupling, averaged over magnetic domains. The plasma frequency is Drude's, unscreened. All electrons are taken to have one mean free path λ, which isn't calculated. Correlations that make electrons heavier are left out.", "In reality an actinide's 5f bands are much changed by spin–orbit coupling and by correlation, which are left out, so these figures are only a rough guide wherever those bands reach the Fermi level.", "These are the figures of the magnetic order that is given, and can change much with that order.", "The remaining notes are on the crystal's structure and ground state.", "A real form can lie above another if it is made at high pressure or temperature. DFT can also misrank two forms, as r²SCAN puts rutile above anatase, and hcp Co above bcc.", "A partly filled 5f shell has several states in r²SCAN, and a calculation can end in one that is up to 0.1 eV per atom above the lowest, with another gap and another ranking of the magnetic orders. In our tests, r²SCAN's volumes for metals with moments on uranium, plutonium or americium ran from 6% too small to 15% too large.", "The ground state's moments on neptunium are the spins alone, without the orbital moments that spin–orbit coupling brings. The real moments on neptunium, and their order, may be quite different, and in many such metals they vanish.", "DFT can miss strong correlation in the 5f bands of neptunium, so the real states at the Fermi level may be quite different.", "r²SCAN+rVV10 can give a metal moments that are too large, or that the real one lacks, and can choose the wrong order."], "caution": "The crystal's structure or ground state is in some doubt; see the notes after the results.", "structure": {"cell": {"a": 3.826}, "sites": [["Np", "1a", 0, 0, 0], ["Te", "1b", 0.5, 0.5, 0.5]], "relaxed_in": "r²SCAN+rVV10", "starting_structure": "a calculated one from the Materials Project"}, "values": {"plasma_frequency_eV": 2.78, "rms_fermi_velocity_1e5_m_per_s": 4.89, "resistivity_times_mean_free_path_1e-16_ohm_m2": 31.9, "spin_polarisation_of_current_percent": 48}, "ground_state": {"method": "r²SCAN+rVV10", "program": "dft", "energy_above_hull_meV_per_atom": 27, "magnetic_order": "ferromagnetic"}, "notes_on_the_results": {"notes": ["The mean plasma frequency is 2.39 eV for the majority spin and 1.42 eV for the minority spin, which add in squares. In these sums the two spins have 0.26 and 0.08 states per eV and atom, with root-mean-square velocities of 4.83 and 5.05 × 10⁵ m/s. With one relaxation time, the current's spin polarisation is 48%, in favour of the majority spin.", "The remaining notes are on the crystal's structure and ground state.", "The crystal lies 27 meV per atom above another structure of this formula, one from the Materials Project in space group Fm-3m.", "A distortion to a lower symmetry strains the crystal by up to 1.1%, which is averaged out in the structure that is given."]}, "run_times": {"this_property": ["r²SCAN+rVV10 single point with band energies (2 atoms, 4,000 k-points, bands at 144 k-points, spin-polarised): 67 s on 4 vCPUs (AMD EPYC).", "r²SCAN+rVV10 single point with band energies, 4 runs (2 atoms, 4,000 k-points, spin-polarised): from 20 s to 27 s (both of those: bands at 320 k-points) on 16 vCPUs (AMD EPYC), summing to 92 s.", "BoltzTraP2, band interpolation and Boltzmann transport, 3 runs (2 atoms, 5 bands): from 5 s (144 irreducible k-points) to 10 s (978 irreducible k-points) on 4 vCPUs (AMD EPYC), summing to 21 s.", "Together these used 30 vCPU-minutes."]}}